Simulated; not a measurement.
{"reaction": "[WO₄]²⁻ + H₃PO₄ + H₂O ⇌ [WO₂(HPO₄)(OH)₂(H₂O)]²⁻", "what": "Exchange of hydroxide, oxide or water for H₃PO₄, to give W(VI) with 1 × phosphate, at a net charge of −2", "ligand": {"name": "phosphate", "as_a_neutral_molecule": "H₃PO₄", "SMILES_without_its_movable_protons,_and_with_its_donors_numbered": "[O-:1]P([O-:2])([O-:3])=[O:4]"}, "about": "An equilibrium in water at 25 °C and infinite dilution, of the sort that decides what wet etches, cleans and polishes dissolve and keep in solution. A complex here has one central atom, and is given in its lowest form found, with whatever number of bound waters that has. Ions and ligands are crossed to fill series, so many of these species would really precipitate, polymerise or react further, or form too slowly to be seen, and none of that is considered.", "series": ["Exchange of hydroxide, oxide or water for H₃PO₄, to give M(VI) with 1 × phosphate, at a net charge of −2", "Exchange of hydroxide, oxide or water for L, with a charge of 0, to give W(VI) with 1 × L, at a net charge of −2", "Exchange of hydroxide, oxide or water for H₃PO₄, to give W(VI) with n × phosphate, at a net charge of −2", "Exchange of hydroxide, oxide or water for H₃PO₄, to give W(VI) with 1 × phosphate, at a net charge of q"], "method": {"solvent": "There are two models of the water, both inside a continuum. The fuller one gives each solute 12 explicit outer waters, beyond any that are bound to its centre. The other has no outer waters. The continuum has no hydrogen bonds, and hydrates small or highly charged ions too weakly, so without outer waters a reaction that neutralises charge is often too favourable by many powers of ten.", "structures": "The learned potential OrbMol-v2, with a cheap continuum and corrections from DFT, searched the number of bound waters, the donors, the protons' places, the shape and the conformation. The lowest forms were then relaxed in B3LYP-D4 by PySCF, in C-PCM water with SMD's radii, with def2-SVP on H to F, def2-TZVP on heavier atoms (less the main groups' f functions), and diffuse functions on N, chalcogens and halogens. They were ranked by their free energy in ωB97M-V, the main method, less 8 kJ/mol for each bound water, which is our estimate of its gain from outer waters. The lowest was given outer waters, as were any close second and any likely form with one or two more bound waters, which may last only among outer ones. The lowest of those was then taken, by that method and the potential's vibrations, or by DFT's own where those were in doubt. It's used in every method. The model with no outer waters uses the form from which that cluster was begun, which needn't be its own lowest. Except under its clusters, a species is described below as it is with no outer waters.", "outer_waters": "The learned potential searched about 250 arrangements of the outer waters on that form, and B3LYP-D4 relaxed the whole of the likeliest cluster in which the solute keeps its protons and ligands. Its vibrations are from one-sided differences of DFT's forces, less the potential's estimate of their anharmonic error. A solute X has the chemical potential of X(H₂O)₁₂, less that of (H₂O)₁₂ at a twelfth of the liquid's concentration. One minimum so stands for the liquid's many arrangements. Bound waters may come off as it relaxes, which leaves more than 12 outer ones, and those further ones are subtracted at water's own chemical potential. The solute's conformation isn't searched again among the waters, so it may keep an inner hydrogen bond that they would really open. A free ligand, or an ion with only water's ligands, usually has the mean of two or three independent searches. Any CCSD(T) value with outer waters is ωB97M-V's, plus what CCSD(T) changes in the reaction without them, in which each proton is for this counted as H₃O⁺ less H₂O. There is none if a species has another form among the waters.", "free_energies": "All methods share the terms for nuclear motion: a rigid rotor with B3LYP-D4's unscaled harmonic vibrations, from differences of its forces, with Grimme's free-rotor entropy for modes under about 100 cm⁻¹. Small imaginary wavenumbers, which waters' nearly free turns often give, count as real. The terms include the spin's multiplicity and the symmetry number, which for a complex and its clusters is that of its donors on the nearest ideal polyhedron, halved if it's chiral and its ligand isn't. A linear complex has the whole molecule's, if that is larger. Other forms, conformers and orbital degeneracy aren't counted. Solutes are at 1 mol/L, and water is the pure liquid.", "stand_ins": "So it searched again, with a closed-shell element standing in for the centre, for the forms and outer waters of [WO₄]²⁻, and for the forms and outer waters of [WO₂(HPO₄)(OH)₂(H₂O)]²⁻. DFT relaxed both results with the real element, and the second was taken if it was clearly lower or a new form.", "energies": "Final energies are single points by PySCF, in the def2-TZVPD basis with density fitting, in SMD's continuum of water at 25 °C, with SMD18's radii for Br and I and at least 2 Å for each metal. Elements past Kr have def2's scalar-relativistic core potentials, and there is no other relativity, no spin–orbit coupling and no counterpoise correction. The second continuum is C-PCM, with 1.2 times the van der Waals radii (1.32 Å for H, and at least 2.4 Å for metals) and no surface tensions. The values in a vacuum are on the same structures. There most ions with two or more negative charges don't bind their last electrons, which only the basis holds in. CCSD(T) is a composite estimate of its basis limit in a vacuum, with ωB97M-V's solvation energy added: Hartree–Fock in quadruple zeta, MP2's correlation extrapolated from triple and quadruple zeta (both by PySCF), and Psi4's DLPNO-CCSD(T) less its local MP2 in triple zeta, with its normal cut-offs, but for a tight one on pairs and looser ones on triples. The bases are jun-cc-pV(n+d)Z for H, B to F and Al to Cl, cc-pwCVnZ for the d block, and aug-cc-pwCVnZ less its highest diffuse shell for the heavier p block, with core potentials from Cu on. The d block's outer cores and the heavier p block's d shells are correlated, and other cores are frozen. On 14 small reactions of ours, the local approximation was 0.014 eV (0.6% of their mean size) from canonical CCSD(T) on average, and at most 0.04 eV (3%), and bound every complex a little too weakly. The local approximation can err more for a metal's oxo ions than for other species. On seven such reactions it was within 0.04 eV of canonical CCSD(T) for four, and off by 1.0, 2.2 and 2.3 powers of ten for the rest, the last being for HMnO₄'s pKa with no outer waters, which it puts at −2.0 against the canonical −4.3 (about 50% off).", "water": "With outer waters, a water molecule's chemical potential is the step from (H₂O)₁₂ to (H₂O)₁₃, by the means of about 16 searches of each. Without them, it's that of one molecule in the continuum, at 55.34 mol/L.", "properties": "Charges, spins and Wiberg's bond orders are of ωB97M-V's orbitals in SMD, in intrinsic atomic orbitals that are built on the free atoms' Hartree–Fock orbitals. The frontier levels are that calculation's too, where the lowest empty one is often a diffuse state, and the dipole is about the centre of mass.", "tests": "Of 464 species that were searched again with twice the starts, 13 came out over 14 kJ/mol lower with outer waters, which is 2.5 powers of ten in a constant, and 13 as much higher. The largest fall was 25 kJ/mol. Of 925 searches of outer waters on ions that had several, 1 ended over 25 kJ/mol above their middle one, or the lower of two. Such a stray is left out, but wouldn't be noticed in a complex with a ligand, which nearly always has only one. In 189 reactions with no outer waters, ωB97M-V/def2-QZVPPD was 2.9 kJ/mol from the main method on average (4.2% of their free energies' mean size). In 189 reactions with no outer waters, ωB97M-V by Psi4 was 0.9 kJ/mol from the main method on average (1.3% of their free energies' mean size).", "runs": "The runs below include those on rival forms, whose warnings needn't apply to the forms that are used."}, "results": [{"model": "with 12 outer waters", "equation": "[WO₄]²⁻ + H₃PO₄ + H₂O ⇌ [WO₂(HPO₄)(OH)₂(H₂O)]²⁻", "known_error": "We found too few measured constants of this sort to check it. As a rough guide, this is the check of our binding constants. Against 553 binding constants that were measured, or follow from measured constants, ωB97M-V's values with 12 outer waters were 2.5 powers of ten off on average (50% of their mean size), with a mean error of +1.8.", "scatter": "Independent searches of one solute's outer waters scatter by about 6 kJ/mol, which here is a standard deviation of about 1.3 in the value.", "log₁₀ K of exchange": {"ωB97M-V": 6.8, "PBE0-D3(BJ)": 1.6, "r²SCAN-D4": 3.7, "CCSD(T)": 5.0}, "agreement": "The 4 methods agree in sign, and span 5.2, or 76% of ωB97M-V's value. They share the structures and the model of the water, whose errors aren't in that spread."}, {"model": "with no outer waters", "equation": "[WO₄]²⁻ + H₃PO₄ + H₂O ⇌ [WO₂(HPO₄)(OH)₂(H₂O)]²⁻", "known_error": "We found too few measured constants of this sort to check it. As a rough guide, this is the check of our binding constants. Against 553 binding constants that were measured, or follow from measured constants, ωB97M-V's values with no outer waters were 9.3 powers of ten off on average (185% of their mean size), with a mean error of +9.3.", "log₁₀ K of exchange": {"ωB97M-V": 9.4, "PBE0-D3(BJ)": 8.1, "r²SCAN-D4": 10.0, "LC-ωPBE-D3(BJ)": 9.6, "CCSD(T)": 7.6}, "agreement": "The 5 methods agree in sign, and span 2.4, or 26% of ωB97M-V's value. They share the structures and the model of the water, whose errors aren't in that spread.", "in_another_continuum": {"ωB97M-V in C-PCM": 13.8}}], "free_energy's_parts_kJ_per_mol": {"ωB97M-V energy in a vacuum": -357.9, "ωB97M-V SMD solvation": 223.2, "B3LYP-D4 nuclear motion, with spin and symmetry": 81.1, "total with no outer waters": -53.6, "ωB97M-V change to the model with outer waters": 14.8, "total with 12 outer waters": -38.9}, "species": [{"species": "[WO₄]²⁻", "spin": "singlet", "coordination_number": 4, "shape": "tetrahedral", "bonds_to_the_centre": [{"donor": "O", "B3LYP-D4_lengths_Å": [1.795, 1.795, 1.795, 1.795], "ωB97M-V_bond_orders": [1.31, 1.31, 1.31, 1.31]}], "ωB97M-V_charges_e": {"W": 1.99, "O, on average": -1.0}, "ωB97M-V_levels_eV": {"highest filled": -9.658, "lowest empty": 1.085}, "ωB97M-V_dipole_D": 0.0, "ωB97M-V_SMD_solvation_energy_kJ_per_mol": -933.3, "CCSD_T1_diagnostic": 0.0237, "B3LYP-D4_zero_point_energy_kJ_per_mol": 28.0, "B3LYP-D4_symmetric_stretch_of_the_bonds_to_the_centre_cm⁻¹": 911, "symmetry_number": 12, "searched": {"relaxations by the learned potential": 528, "constitutions ranked by DFT": 23, "forms that DFT began to relax": 11}, "its_clusters_with_outer_waters": [{"hydrogen_bonds_given_to_the_outer_waters": 0, "hydrogen_bonds_taken_from_them": 8, "ωB97M-V_charge_on_them_e": -0.57, "B3LYP-D4_bonds_to_the_centre_Å": {"O": [1.791, 1.792, 1.795, 1.796]}, "ωB97M-V_chemical_potential_less_that_with_no_outer_waters_kJ_per_mol": -34.4}, {"hydrogen_bonds_given_to_the_outer_waters": 0, "hydrogen_bonds_taken_from_them": 8, "ωB97M-V_charge_on_them_e": -0.56, "B3LYP-D4_bonds_to_the_centre_Å": {"O": [1.782, 1.79, 1.794, 1.812]}, "ωB97M-V_chemical_potential_less_that_with_no_outer_waters_kJ_per_mol": -26.1}, {"hydrogen_bonds_given_to_the_outer_waters": 0, "hydrogen_bonds_taken_from_them": 9, "ωB97M-V_charge_on_them_e": -0.61, "B3LYP-D4_bonds_to_the_centre_Å": {"O": [1.78, 1.789, 1.802, 1.805]}, "ωB97M-V_chemical_potential_less_that_with_no_outer_waters_kJ_per_mol": -30.8}]}, {"species": "H₃PO₄", "spin": "singlet", "the_ligands'_movable_protons_are_on": {"phosphoryl O": 3}, "most_positive_proton": {"on": "O", "ωB97M-V_charge_e": 0.447, "B3LYP-D4_bond_length_Å": 0.974}, "ωB97M-V_most_negative_donor's_charge_e": -1.07, "ωB97M-V_levels_eV": {"highest filled": -11.411, "lowest empty": 0.732}, "ωB97M-V_dipole_D": 5.22, "ωB97M-V_SMD_solvation_energy_kJ_per_mol": -77.8, "CCSD_T1_diagnostic": 0.0125, "B3LYP-D4_zero_point_energy_kJ_per_mol": 125.3, "symmetry_number": 1, "searched": {"relaxations by the learned potential": 176, "constitutions ranked by DFT": 1, "forms that DFT began to relax": 5}, "its_clusters_with_outer_waters": [{"hydrogen_bonds_given_to_the_outer_waters": 3, "hydrogen_bonds_taken_from_them": 3, "ωB97M-V_charge_on_them_e": 0.23, "ωB97M-V_chemical_potential_less_that_with_no_outer_waters_kJ_per_mol": -22.8}, {"hydrogen_bonds_given_to_the_outer_waters": 3, "hydrogen_bonds_taken_from_them": 5, "ωB97M-V_charge_on_them_e": 0.2, "ωB97M-V_chemical_potential_less_that_with_no_outer_waters_kJ_per_mol": -31.6}, {"hydrogen_bonds_given_to_the_outer_waters": 3, "hydrogen_bonds_taken_from_them": 4, "ωB97M-V_charge_on_them_e": 0.23, "ωB97M-V_chemical_potential_less_that_with_no_outer_waters_kJ_per_mol": -32.0}]}, {"species": "[WO₂(HPO₄)(OH)₂(H₂O)]²⁻", "spin": "singlet", "coordination_number": 6, "shape": "distorted octahedral", "opposite_each_other": ["H₂O and O", "O and phosphoryl O of HPO₄", "OH and OH"], "bonds_to_the_centre": [{"donor": "phosphoryl O of HPO₄", "B3LYP-D4_lengths_Å": [2.115], "ωB97M-V_bond_orders": [0.41]}, {"donor": "O", "B3LYP-D4_lengths_Å": [1.744, 1.749], "ωB97M-V_bond_orders": [1.61, 1.61]}, {"donor": "OH", "B3LYP-D4_lengths_Å": [1.964, 1.992], "ωB97M-V_bond_orders": [0.71, 0.65]}, {"donor": "H₂O", "B3LYP-D4_lengths_Å": [2.392], "ωB97M-V_bond_orders": [0.2]}], "ωB97M-V_charges_e": {"W": 2.06, "HPO₄": -1.63, "O, on average": -0.76, "OH, on average": -0.46, "H₂O": 0.02}, "the_ligands'_movable_protons_are_on": {"phosphoryl O": 1}, "most_positive_proton": {"on": "O", "ωB97M-V_charge_e": 0.415, "B3LYP-D4_bond_length_Å": 0.969}, "ωB97M-V_levels_eV": {"highest filled": -9.752, "lowest empty": 0.874}, "ωB97M-V_dipole_D": 11.54, "ωB97M-V_SMD_solvation_energy_kJ_per_mol": -818.7, "CCSD_T1_diagnostic": 0.0195, "B3LYP-D4_zero_point_energy_kJ_per_mol": 223.7, "symmetry_number": 1, "searched": {"relaxations by the learned potential": 1320, "constitutions ranked by DFT": 122, "forms that DFT began to relax": 32}, "other_forms": [{"form": "[WO₂(PO₄)(OH)(H₂O)]²⁻", "spin": "singlet", "shape": "octahedral", "donors": {"phosphoryl O of PO₄": 2, "O": 2, "H₂O": 1, "OH": 1}, "free_energy_above_it_with_no_outer_waters_kJ_per_mol": {"ωB97M-V": -3.9, "PBE0-D3(BJ)": -3.5, "r²SCAN-D4": -1.0, "LC-ωPBE-D3(BJ)": -4.0}}, {"form": "[WO₃(H₂PO₄)(OH)]²⁻", "spin": "singlet", "shape": "trigonal bipyramidal", "donors": {"phosphoryl O of H₂PO₄": 1, "O": 3, "OH": 1}, "the_ligands'_movable_protons_are_on": {"phosphoryl O": 2}, "free_energy_above_it_with_no_outer_waters_kJ_per_mol": {"ωB97M-V": -0.8, "PBE0-D3(BJ)": -7.1, "r²SCAN-D4": -2.3, "LC-ωPBE-D3(BJ)": 0.1}}], "B3LYP-D4_harmonic_wavenumbers_cm⁻¹": "46 103 129 144 163 181 204 208 240 258 282 286 302 314 322 356 378 393 431 493 505 529 539 579 636 705 747 784 798 857 908 969 1011 1021 1138 1222 1608 2907 3314 3793 3795 3802", "B3LYP-D4_atoms_Å": "W 0.000 0.000 0.000; O -0.366 1.271 1.650; P -1.553 1.495 2.644; O -1.324 2.659 3.561; O -2.791 1.895 1.669; O -1.886 0.168 3.318; O 0.184 -1.434 -0.985; O 0.533 1.298 -1.036; O -1.957 0.236 -0.283; O -0.947 -1.523 1.583; O 1.622 -0.380 1.041; H -2.722 1.336 0.851; H -1.335 -0.977 2.343; H -2.470 -0.587 -0.268; H 1.728 0.197 1.813; H -0.257 -2.078 1.977", "forms_compared_with_outer_waters": {"about": "Each is from its own search, and as DFT left it. Their free energies are by ωB97M-V and the learned potential's vibrations, and are unsure by about 10 kJ/mol. ", "forms": [{"form": "[WO₂(HPO₄)(OH)₂(H₂O)]²⁻", "spin": "singlet", "shape": "octahedral", "donors": {"phosphoryl O of HPO₄": 1, "O": 2, "OH": 2, "H₂O": 1}, "the_ligands'_movable_protons_are_on": {"phosphoryl O": 1}, "free_energy_kJ_per_mol": 0}, {"form": "[WO₂(PO₄)(OH)(H₂O)]²⁻", "spin": "singlet", "shape": "octahedral", "donors": {"phosphoryl O of PO₄": 2, "O": 2, "H₂O": 1, "OH": 1}, "free_energy_kJ_per_mol": 8}]}, "its_clusters_with_outer_waters": [{"hydrogen_bonds_given_to_the_outer_waters": 3, "hydrogen_bonds_taken_from_them": 10, "ωB97M-V_charge_on_them_e": -0.38, "B3LYP-D4_bonds_to_the_centre_Å": {"phosphoryl O of HPO₄": [2.12], "O": [1.749, 1.765], "OH": [1.95, 1.968], "H₂O": [2.356]}, "ωB97M-V_chemical_potential_less_that_with_no_outer_waters_kJ_per_mol": -35.4}], "the_first_cluster's_B3LYP-D4_atoms_Å": "W 0.000 0.000 0.000; O -0.551 1.342 1.545; P -1.857 1.601 2.329; O -1.744 2.820 3.219; O -2.957 1.936 1.199; O -2.279 0.331 3.066; O 0.267 -1.494 -0.901; O 0.582 1.267 -1.056; O -1.907 0.185 -0.448; O -0.938 -1.463 1.591; O 1.572 -0.199 1.136; H -2.754 1.339 0.418; H -1.500 -0.924 2.206; H -2.513 -0.606 -0.399; H 1.867 0.608 1.640; H -0.232 -1.835 2.172; O -0.441 4.899 1.858; H 0.204 4.428 1.290; H -0.912 4.185 2.342; O -0.218 -0.201 4.909; H 0.189 0.692 4.903; H -1.005 -0.088 4.328; O 0.885 -1.441 -3.601; H 0.666 -1.473 -2.642; H 0.771 -2.353 -3.904; O -1.508 -3.637 -0.774; H -0.827 -2.925 -0.797; H -1.232 -4.217 -0.048; O -3.618 -1.877 -0.254; H -2.960 -2.607 -0.297; H -3.877 -1.768 0.688; O 2.439 2.036 2.421; H 2.171 2.662 1.711; H 1.832 2.228 3.172; O 0.651 2.466 4.525; H -0.220 2.717 4.127; H 0.827 3.119 5.218; O -4.432 -1.116 2.322; H -3.642 -0.604 2.640; H -4.600 -1.780 3.007; O 1.481 3.545 0.270; H 1.153 2.797 -0.281; H 2.068 4.058 -0.305; O 1.206 -1.930 3.267; H 0.780 -1.316 3.913; H 1.543 -1.334 2.560; O -4.317 3.065 4.406; H -3.398 3.050 4.062; H -4.813 2.522 3.757; O -5.537 1.538 2.273; H -5.418 0.576 2.406; H -4.726 1.775 1.775"}], "run_times": ["a search by a learned potential (OrbMol-v2, with a cheap continuum), with single points by B3LYP-D4 in C-PCM water in PySCF, 3 runs (3 to 14 atoms): 18 to 66 s each on 8 vCPUs (AMD EPYC).", "relaxation of the likeliest forms by B3LYP-D4 in C-PCM water, in PySCF, 6 runs (3 to 8 atoms): 17 to 136 s each on 4 vCPUs (AMD EPYC).", "a search by a learned potential (OrbMol-v2, with a cheap continuum), with single points and forces by B3LYP-D4 in C-PCM water in PySCF (14 atoms): 142 s on 8 vCPUs (AMD EPYC).", "a search by a learned potential (OrbMol-v2, with a cheap continuum and a closed-shell stand-in for the centre), with single points by B3LYP-D4 in C-PCM water in PySCF (14 atoms): 41 s on 8 vCPUs (AMD EPYC).", "a search by a learned potential (OrbMol-v2, with a cheap continuum and a closed-shell stand-in for the centre), with single points and forces by B3LYP-D4 in C-PCM water in PySCF (14 atoms): 165 s on 8 vCPUs (AMD EPYC).", "vibrations by B3LYP-D4 in C-PCM water, in PySCF, 3 runs (3 to 8 atoms): 5 to 113 s each on 4 vCPUs (AMD EPYC).", "def2-TZVPD single points in PySCF, in four functionals in SMD water, and in ωB97M-V also in C-PCM and a vacuum, 18 runs (3 to 16 atoms): 11 to 1,137 s each on 4 vCPUs (AMD EPYC, Intel Xeon).", "a search for forms with more bound waters by a learned potential (OrbMol-v2, with a cheap continuum), with single points by B3LYP-D4 in C-PCM water in PySCF, 2 runs (11 to 19 atoms): 37 to 58 s each on 8 vCPUs (AMD EPYC).", "a search of outer waters by a learned potential (OrbMol-v2, with a cheap continuum), 8 runs (41 to 52 atoms): 595 to 1,097 s each on 32 vCPUs (AMD EPYC, Intel Xeon).", "relaxation with outer waters by B3LYP-D4 in C-PCM water, in PySCF, 13 runs (41 to 52 atoms): 554 to 2,238 s each on 16 vCPUs (AMD EPYC, Intel Xeon).", "a search of outer waters by a learned potential (OrbMol-v2, with a cheap continuum), with a closed-shell stand-in for the centre, 5 runs (41 to 52 atoms): 392 to 1,395 s each on 32 vCPUs (AMD EPYC, Intel Xeon).", "vibrations with outer waters by B3LYP-D4 in C-PCM water, in PySCF, 8 runs (41 to 52 atoms): 1,348 to 2,935 s each on 32 vCPUs (AMD EPYC, Intel Xeon).", "def2-TZVPD single points in PySCF, in three functionals in SMD water, 7 runs (41 to 49 atoms): 518 to 1,180 s each on 16 vCPUs (AMD EPYC, Intel Xeon).", "a search by a learned potential (OrbMol-v2, with a cheap continuum), with single points by B3LYP-D4 in C-PCM water in PySCF (19 atoms): 156 s on 16 vCPUs (AMD EPYC).", "relaxation of the likeliest forms by B3LYP-D4 in C-PCM water, in PySCF, 6 runs (13 to 19 atoms): 154 to 452 s each on 8 vCPUs (AMD EPYC, Intel Xeon).", "a search by a learned potential (OrbMol-v2, with a cheap continuum), with single points and forces by B3LYP-D4 in C-PCM water in PySCF, 2 runs (19 atoms): 324 to 570 s each on 16 vCPUs (AMD EPYC).", "a search by a learned potential (OrbMol-v2, with a cheap continuum and a closed-shell stand-in for the centre), with single points by B3LYP-D4 in C-PCM water in PySCF (19 atoms): 163 s on 16 vCPUs (AMD EPYC).", "a search by a learned potential (OrbMol-v2, with a cheap continuum and a closed-shell stand-in for the centre), with single points and forces by B3LYP-D4 in C-PCM water in PySCF, 2 runs (19 atoms): 303 to 459 s each on 16 vCPUs (AMD EPYC).", "vibrations by B3LYP-D4 in C-PCM water, in PySCF, 3 runs (13 to 16 atoms): 215 to 322 s each on 16 vCPUs (AMD EPYC).", "def2-TZVPD single points in PySCF, in three functionals in SMD water (52 atoms): 877 s on 32 vCPUs (AMD EPYC)."]}